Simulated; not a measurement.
{"material": "amorphous SiO₂/largely crystalline HfO₂ with an oxide layer of 75% Sn and 25% Mg", "family": "dipole layers between amorphous silica and largely crystalline hafnia", "design": {"dopant": "Sn", "codopant": "Mg", "share": 25}, "added_cations_1e14_per_cm2": {"Mg": 1.81, "Sn": 5.44}, "method": "Learned potentials made this structure. NEP89 quenched the two films, and PET-MAD relaxed them, and then, with every mass set to 25 u, melted the middle of the stack at 5000 K, held it at 3200 K for 4.5 ps, cooled it to 1400 K in 9 ps and then to 100 K, and relaxed it. r²SCAN at 500 eV (PAW, Γ point, dipole correction) then relaxed it for up to 12 steps, towards 0.12 eV/Å. Atoms tagged 0 stayed where the potentials put them, and those tagged 2 moved as one body. The undoped stacks' and crystalline oxides' values were calculated beforehand in the DFT code, with the same PAW files. A threshold shift is the vacuum step of a blank, which is the same stack with a layer of HfO₂, less this stack's.", "check_against_measurements": "This method missed its check: for six elements, differences between mean shifts were 0.32 V off, where 0.25 was allowed and predicting no change gives 0.44. That supports a large change's direction, and not its size. The other quantities are unchecked. No measured shift was compared for Sn.", "limits": "There is no silicon channel, gate metal or fixed charge, and the layer was put at the interface by hand. The potentials have no explicit long-range electrostatics. PET-MAD's energies favour large dipoles more than r²SCAN's do, so it probably exaggerates differences between layers. The slab's free faces can set its gap. The melt's height is fixed by an assumed volume for each oxide, which the added thickness mostly repeats.", "note": "This is one small glass. Its step scatters from glass to glass by 0.6 to 1.2 V, depending on the layer, so only the mean of many is a prediction. A state's shares are as the DFT code divides it among the atoms, and another division would give other shares.", "zero_of_the_shifts": "The blank only adds HfO₂ to HfO₂, which should shift nothing, yet its vacuum step lies 0.26 ± 0.05 V from that of the stack with no layer, for an unknown cause. So the zero of these shifts is unsure by about that much, and those from the blank were mostly more negative than the measured ones. This layer's mean shift is negative from the blank and positive from the stack with no layer, so the calculation doesn't show which way it moves a threshold.", "threshold_shift_of_all_cells_V": {"mean": -0.098, "standard_error": 0.077, "cells": 116, "mean_from_the_stack_with_no_layer": 0.179}, "r2SCAN": {"vacuum_step_hafnia_less_silica_eV": -2.022, "slab_gap_eV": 2.703, "highest_filled_state_shares": {"Si": 0.0, "O": 0.96, "Hf": 0.02, "Sn": 0.02, "Mg": 0.0}, "lowest_empty_state_shares": {"Si": 0.01, "O": 0.57, "Hf": 0.06, "Sn": 0.35, "Mg": 0.01}, "threshold_shift_V": 0.239, "largest_force_left_eV_per_angstrom": 0.072, "dopants": {"Mg": {"effective_coordination_number": 4.93, "oxygen_bond_angstrom": 2.079, "share_of_its_oxygens_on_Si": 0.09, "share_of_its_oxygens_on_Hf": 0.91}, "Sn": {"effective_coordination_number": 4.99, "oxygen_bond_angstrom": 2.049, "share_of_its_oxygens_on_Si": 0.14, "share_of_its_oxygens_on_Hf": 0.67}}, "Si_O_Si_bridges": 45, "oxygens_on_one_Si": 6, "O_O_bonds": 0}, "structure_from_the_learned_potentials": {"cell_angstrom": [10.5, 10.5, 29.0], "elements": "Si Si Si O O Si O Si O O O O O Si O Si O Si O O O Si O O Si O O O O O Si Si Si O Si Si O Si O O O O Si O Si O O O O O Si Si O O O Si Si O O O Si O O Si O O O O O O O O O O Hf O Hf Hf Hf O O Hf O O O O O O Hf Hf O Hf Hf O O Hf Hf O O Hf Hf Hf O O O Hf O Hf O Hf Hf O O O O O Hf O O Hf O O O O O O O O O O Hf O O O O O Hf O O Hf O O O Hf O O Sn O O Sn Sn O O O O Sn O O O O O Mg Sn Sn Mg O", "tags": "0111111110000101010111011111001000110011111001111100000000010000100101112111222211211221122121221212212121112212111211221111212112112221212222211111111111111111111111", "positions_angstrom": [[6.223, 4.49, 6.51], [5.828, 4.392, 9.519], [8.096, 2.523, 9.845], [4.99, 2.152, 12.637], [0.184, 1.859, 12.496], [2.585, 4.358, 10.06], [1.263, 4.736, 9.146], [2.858, 5.84, 12.555], [1.357, 5.794, 13.091], [4.187, 0.811, 5.859], [7.568, 8.087, 5.961], [6.368, 3.982, 8.038], [7.666, 4.291, 5.762], [4.005, 8.485, 11.734], [9.73, 7.758, 7.442], [4.215, 0.873, 12.013], [4.166, 2.169, 8.053], [9.138, 8.309, 11.984], [9.373, 4.705, 7.696], [6.304, 0.254, 15.168], [2.672, 1.105, 12.43], [1.454, 1.675, 11.524], [4.89, 8.663, 6.314], [3.633, 7.269, 12.775], [10.404, 6.023, 13.76], [7.805, 7.967, 10.972], [9.419, 6.92, 12.809], [7.846, 1.001, 10.49], [3.679, 10.112, 8.153], [10.27, 10.38, 7.17], [7.67, 0.393, 8.937], [9.988, 9.17, 8.183], [6.169, 7.696, 6.77], [6.127, 0.39, 8.334], [6.515, 7.474, 10.017], [4.696, 3.41, 13.642], [9.416, 6.224, 5.412], [9.2, 7.764, 5.907], [9.483, 3.394, 9.965], [4.187, 4.22, 9.611], [0.271, 6.778, 15.134], [2.73, 5.676, 10.968], [1.205, 9.349, 10.38], [8.571, 9.499, 8.86], [10.389, 3.931, 8.709], [5.172, 8.089, 10.695], [8.22, 1.83, 8.326], [6.779, 3.345, 10.348], [5.765, 3.776, 18.822], [9.193, 9.601, 13.005], [9.216, 4.729, 6.066], [3.746, 9.859, 6.532], [6.428, 7.874, 8.393], [5.076, 3.48, 5.904], [2.205, 9.547, 5.992], [0.645, 10.102, 5.836], [0.906, 2.618, 6.167], [0.977, 9.071, 8.804], [0.717, 1.18, 5.364], [6.316, 5.858, 10.014], [3.995, 2.358, 6.433], [5.842, 6.102, 6.471], [2.51, 2.918, 6.041], [4.596, 0.791, 8.816], [4.432, 0.921, 10.398], [0.59, 2.769, 7.787], [10.373, 3.712, 5.49], [2.631, 8.849, 10.936], [10.183, 8.895, 5.141], [6.142, 7.193, 14.768], [4.541, 9.845, 12.493], [9.682, 4.611, 14.109], [9.685, 4.642, 22.037], [7.908, 0.803, 20.25], [7.664, 4.737, 18.436], [4.367, 6.128, 20.138], [0.936, 0.507, 22.33], [6.185, 8.416, 23.427], [2.681, 3.169, 23.429], [6.185, 9.889, 22.037], [4.656, 5.139, 16.321], [9.621, 2.119, 19.67], [6.184, 1.917, 21.844], [0.917, 0.766, 20.216], [4.545, 8.68, 19.868], [4.433, 1.872, 23.802], [0.935, 1.877, 23.802], [4.361, 1.067, 19.931], [6.311, 2.065, 19.766], [9.685, 3.171, 23.429], [2.686, 9.892, 22.043], [9.639, 7.435, 19.79], [6.182, 3.168, 23.428], [0.786, 3.329, 19.832], [0.935, 7.125, 23.802], [9.688, 8.42, 23.431], [0.669, 9.979, 18.358], [2.685, 1.92, 21.844], [8.265, 5.574, 16.377], [4.435, 0.505, 22.328], [4.432, 5.754, 22.322], [9.669, 7.655, 16.511], [6.188, 7.166, 21.84], [7.966, 3.283, 19.858], [7.931, 1.873, 23.8], [10.103, 0.714, 13.976], [6.361, 8.999, 18.016], [2.447, 2.075, 19.67], [7.936, 7.123, 23.796], [0.934, 5.759, 22.326], [6.254, 7.564, 19.73], [0.931, 4.32, 23.855], [4.144, 2.686, 15.044], [0.856, 8.565, 19.924], [2.922, 3.783, 18.605], [4.433, 4.314, 23.85], [0.991, 4.804, 18.444], [1.038, 5.991, 20.176], [9.691, 1.922, 21.845], [2.686, 8.418, 23.429], [6.479, 1.047, 18.047], [6.119, 4.105, 13.937], [4.113, 1.264, 17.069], [7.068, 3.456, 16.45], [7.933, 4.315, 23.851], [9.44, 8.785, 18.268], [9.687, 9.892, 22.042], [2.67, 9.259, 18.406], [3.643, 4.534, 13.142], [6.184, 4.639, 22.037], [2.685, 7.609, 19.784], [8.251, 8.75, 15.822], [4.436, 7.121, 23.796], [2.684, 7.169, 21.842], [9.696, 7.171, 21.843], [7.913, 8.516, 20.149], [7.934, 5.754, 22.324], [8.016, 5.942, 20.075], [2.682, 4.642, 22.04], [7.935, 0.504, 22.329], [4.437, 9.562, 23.854], [7.933, 9.564, 23.854], [0.937, 9.568, 23.859], [4.373, 5.186, 18.239], [6.247, 6.249, 18.167], [1.083, 0.471, 10.499], [6.417, 5.374, 15.432], [10.461, 8.552, 11.049], [2.07, 2.989, 10.79], [6.273, 8.854, 15.822], [5.891, 1.838, 16.209], [1.129, 3.696, 16.431], [0.82, 8.882, 16.62], [10.067, 6.303, 18.088], [9.116, 1.93, 15.105], [9.488, 3.713, 15.866], [1.291, 0.871, 15.004], [9.541, 3.754, 17.956], [9.59, 0.819, 18.214], [1.771, 1.286, 17.936], [4.333, 8.923, 16.431], [2.594, 8.082, 16.636], [4.548, 10.033, 18.219], [2.377, 2.059, 16.139], [7.974, 10.077, 18.623], [2.601, 6.466, 18.023]]}, "structure_after_r2SCAN": {"cell_angstrom": [10.5, 10.5, 29.0], "elements": "Si Si Si O O Si O Si O O O O O Si O Si O Si O O O Si O O Si O O O O O Si Si Si O Si Si O Si O O O O Si O Si O O O O O Si Si O O O Si Si O O O Si O O Si O O O O O O O O O O Hf O Hf Hf Hf O O Hf O O O O O O Hf Hf O Hf Hf O O Hf Hf O O Hf Hf Hf O O O Hf O Hf O Hf Hf O O O O O Hf O O Hf O O O O O O O O O O Hf O O O O O Hf O O Hf O O O Hf O O Sn O O Sn Sn O O O O Sn O O O O O Mg Sn Sn Mg O", "tags": "0111111110000101010111011111001000110011111001111100000000010000100101112111222211211221122121221212212121112212111211221111212112112221212222211111111111111111111111", "positions_angstrom": [[6.223, 4.49, 6.51], [5.81, 4.399, 9.515], [8.084, 2.536, 9.822], [4.816, 2.151, 12.633], [0.058, 1.976, 12.371], [2.551, 4.371, 10.05], [1.254, 4.747, 9.11], [2.744, 5.904, 12.545], [1.304, 6.099, 13.203], [4.187, 0.811, 5.859], [7.568, 8.087, 5.961], [6.368, 3.982, 8.038], [7.666, 4.291, 5.762], [3.965, 8.499, 11.693], [9.73, 7.758, 7.442], [4.094, 0.851, 11.994], [4.166, 2.169, 8.053], [9.043, 8.394, 11.964], [9.373, 4.705, 7.696], [5.756, 0.223, 15.228], [2.537, 1.062, 12.393], [1.365, 1.698, 11.468], [4.89, 8.663, 6.314], [3.632, 7.261, 12.698], [10.32, 6.159, 13.827], [7.755, 7.975, 10.957], [9.344, 7.101, 12.921], [7.848, 1.016, 10.478], [3.679, 10.112, 8.153], [10.27, 10.38, 7.17], [7.674, 0.401, 8.93], [9.988, 9.17, 8.183], [6.169, 7.696, 6.77], [6.127, 0.39, 8.334], [6.474, 7.481, 10.001], [4.374, 3.358, 13.631], [9.416, 6.224, 5.412], [9.2, 7.764, 5.907], [9.474, 3.396, 9.958], [4.162, 4.265, 9.637], [0.062, 6.787, 15.312], [2.564, 5.686, 10.975], [1.155, 9.378, 10.377], [8.571, 9.499, 8.86], [10.389, 3.931, 8.709], [5.132, 8.133, 10.646], [8.21, 1.837, 8.307], [6.764, 3.349, 10.338], [5.051, 3.756, 18.911], [8.971, 9.733, 12.907], [9.216, 4.729, 6.066], [3.746, 9.859, 6.532], [6.428, 7.874, 8.393], [5.076, 3.48, 5.904], [2.205, 9.547, 5.992], [0.645, 10.102, 5.836], [0.906, 2.618, 6.167], [0.977, 9.071, 8.804], [0.717, 1.18, 5.364], [6.281, 5.866, 10.021], [3.995, 2.358, 6.433], [5.842, 6.102, 6.471], [2.51, 2.918, 6.041], [4.596, 0.791, 8.816], [4.385, 0.905, 10.394], [0.59, 2.769, 7.787], [10.373, 3.712, 5.49], [2.579, 8.886, 10.937], [10.183, 8.895, 5.141], [5.39, 7.106, 14.831], [4.467, 9.843, 12.498], [9.622, 4.715, 14.022], [8.991, 4.632, 21.97], [7.232, 0.774, 20.197], [7.044, 4.625, 18.337], [3.723, 6.122, 20.059], [0.242, 0.497, 22.263], [5.491, 8.405, 23.36], [1.987, 3.158, 23.362], [5.491, 9.879, 21.97], [3.945, 5.008, 16.285], [8.97, 2.072, 19.603], [5.49, 1.906, 21.777], [0.228, 0.738, 20.147], [3.908, 8.639, 19.759], [3.739, 1.862, 23.735], [0.241, 1.867, 23.735], [3.666, 1.027, 19.922], [5.615, 2.023, 19.73], [8.99, 3.16, 23.362], [1.992, 9.882, 21.976], [8.961, 7.389, 19.708], [5.488, 3.157, 23.361], [0.121, 3.295, 19.8], [0.241, 7.115, 23.735], [8.994, 8.409, 23.364], [-0.014, 9.972, 18.284], [1.991, 1.909, 21.776], [7.747, 5.452, 16.182], [3.74, 0.495, 22.261], [3.738, 5.743, 22.255], [9.088, 7.655, 16.423], [5.494, 7.155, 21.773], [7.314, 3.22, 19.745], [7.236, 1.862, 23.733], [9.721, 0.919, 13.784], [5.719, 8.875, 17.918], [1.776, 2.028, 19.611], [7.242, 7.112, 23.728], [0.24, 5.748, 22.259], [5.609, 7.468, 19.621], [0.237, 4.309, 23.788], [3.676, 2.595, 14.948], [0.164, 8.531, 19.829], [2.256, 3.747, 18.597], [3.739, 4.303, 23.783], [0.336, 4.775, 18.428], [0.335, 5.975, 20.122], [8.997, 1.911, 21.778], [1.991, 8.407, 23.362], [5.718, 0.906, 18.055], [5.765, 4.043, 14.054], [3.448, 1.294, 17.074], [6.33, 3.417, 16.633], [7.239, 4.304, 23.784], [8.75, 8.725, 18.153], [8.993, 9.882, 21.975], [1.997, 9.26, 18.361], [3.383, 4.518, 13.11], [5.49, 4.629, 21.97], [2.02, 7.612, 19.707], [7.599, 8.551, 15.638], [3.742, 7.11, 23.728], [1.989, 7.158, 21.775], [9.001, 7.161, 21.776], [7.231, 8.476, 20.069], [7.239, 5.744, 22.257], [7.314, 5.907, 19.997], [1.987, 4.631, 21.973], [7.24, 0.493, 22.262], [3.743, 9.552, 23.787], [7.239, 9.554, 23.787], [0.243, 9.557, 23.792], [3.694, 5.118, 18.202], [5.637, 6.144, 17.996], [0.994, 0.498, 10.444], [5.767, 5.342, 15.539], [10.406, 8.613, 11.08], [2.052, 2.987, 10.758], [5.628, 8.799, 15.784], [5.243, 1.805, 16.214], [0.626, 3.733, 16.392], [0.141, 9.004, 16.523], [9.401, 6.268, 18.008], [8.655, 2.128, 14.892], [9.094, 3.847, 15.719], [0.83, 0.931, 14.898], [8.965, 3.717, 17.852], [8.878, 0.765, 18.159], [1.065, 1.294, 17.856], [3.645, 8.938, 16.352], [1.859, 8.014, 16.469], [3.894, 9.982, 18.141], [1.822, 2.085, 16.114], [7.282, 10.014, 18.602], [1.943, 6.446, 17.985]]}, "run_times": ["melt and quench of 2 cells with the learned potential PET-MAD, 64 runs (166 atoms): 2,126 to 6,181 s each on 4 vCPUs (AMD EPYC, Intel Xeon).", "r²SCAN relaxation, 127 runs (166 atoms): 137 to 1,280 s each on 16 vCPUs (AMD EPYC, Intel Xeon).", "HSE06 single point, 4 runs (166 atoms): 487 to 764 s each on 16 vCPUs (AMD EPYC, Intel Xeon)."]}